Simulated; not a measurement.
{"formula": "NpTeI", "space_group": "Pmmn", "property": "refractive index and optical absorption", "method": {"name": "r²SCAN+rVV10 by independent particles, moved to HSE06's gap, without excitons, local fields, phonons or spin–orbit coupling", "program": "dft", "known_error": "In our test on PbTe, whose gap spin–orbit coupling nearly closes, this method falsely made it a solar cell of 28% efficiency."}, "notes": ["Spin–orbit coupling, which is left out, splits a partly filled f shell, and may change the gap and this spectrum markedly.", "The onsets share the error of HSE06's gap. We have no test on such magnets, and in our tests on four magnetic dioxides of actinides HSE06 missed the measured gap by 0.3 eV on average.", "The remaining notes are on the crystal's structure and ground state.", "A partly filled 5f shell has several states in r²SCAN, and a calculation can end in one that is up to 0.1 eV per atom above the lowest, with another gap and another ranking of the magnetic orders.", "The ground state's moments on neptunium are the spins alone, without the orbital moments that spin–orbit coupling brings. The real moments on neptunium, and their order, may be quite different, or they may vanish.", "r²SCAN puts the filled 5f levels of neptunium too high and the empty ones too low, so the real gap may be much wider than r²SCAN's.", "The ground state's two gaps alone don't show whether spin–orbit coupling has inverted the bands.", "With spin–orbit coupling a gap in r²SCAN+rVV10 is usually too narrow, unless the bands are inverted, so it needn't be nearer the real one than the gap without.", "r²SCAN+rVV10 can choose the wrong magnetic order, or give one to a crystal that really has none."], "caution": "Some of these results are doubtful; see the notes after them.", "structure": {"origin_choice": 2, "cell": {"a": 4.507, "b": 6.244, "c": 8.699}, "sites": [["Np", "2a", 0.25, 0.25, 0.1431], ["Te", "2b", 0.25, 0.75, 0.1125], ["I", "2b", 0.25, 0.75, 0.6085]], "relaxed_in": "r²SCAN+rVV10", "starting_structure": "a calculated one from the Alexandria database"}, "values": {"refractive_index_at_long_wavelengths": 2.52, "electronic_permittivity": 6.34, "refractive_index_at_589_nm": 3.01, "refractive_index_at_589_nm_by_polarisation": {"along a": 2.88, "along b": 3.44, "along c": 2.66}, "birefringence_at_long_wavelengths": 0.282, "birefringence_at_589_nm": 0.784, "abbe_number": null, "onset_of_direct_absorption_at_1_per_μm_eV": 1.95, "onset_above_band_gap_eV": 0.08, "onset_of_direct_absorption_at_10_per_μm_eV": 2.35, "direct_absorption_at_589_nm_per_μm": 3.6, "efficiency_of_an_ideal_solar_cell_0.5_μm_thick_by_direct_absorption_percent": 23.1}, "ground_state": {"method": "r²SCAN+rVV10", "program": "dft", "energy_above_hull_meV_per_atom": 31, "magnetic_order": "ferrimagnetic", "kind_of_order_is_decided_in_this_method": false}, "notes_on_the_results": {"notes": ["Spin–orbit coupling takes much of r²SCAN+rVV10's gap, so this spectrum, which lacks it, may be far from the real one.", "Every transition is moved up by 0.71 eV, which makes the least direct gap 1.88 eV, as in HSE06. That is also its band gap, to within 0.02 eV.", "The transition across r²SCAN+rVV10's least direct gap is weak: its Kane energy 2|p|²/m is 0.07 eV, as a mean over polarisations (0.16 along a, 0.00 along b and 0.05 along c). The first transition at that point whose mean Kane energy is 1 eV or more lies 0.62 eV higher.", "Some polarisation reaches 1 per μm at 1.89 eV, and at 2.29 eV all of them do, a spread of 0.39 eV. By axis, it is first reached at 1.90 eV along a, 2.00 eV along b and 1.98 eV along c.", "Up to 9 eV, the mean ε₂, smoothed by 0.1 eV, has peaks of 4.4 at 2.6 eV, 6.9 at 4.3 eV, 6.4 at 6.4 eV and 7.2 at 7.6 eV.", "Light of 589 nm lies above the direct gap, so the index there is the real part of a complex one, which we haven't tested and which can change fast with the wavelength. The mean index rises by 0.0157 from 656 to 486 nm, for an Abbe number of 127.9, which doesn't count, since the crystal absorbs at or near those wavelengths.", "Sunlight (AM1.5G) offers 17.7 mA/cm² above the band gap of 1.87 eV, of which a film 500 nm thick on a mirror, with no reflection at its front, absorbs 16.0. With only the radiative loss of a perfect absorber with that gap, a film's efficiency would be 23.1%.", "In a magnet one shift for all transitions is crude, and those within an ion's own shell, which colour many such crystals, are missing. Its magnetic order, with its orbitals, has less symmetry than the given structure, and so adds to any difference between polarisations. Domains, or warmth, would average that part out. Local fields would lower the index and the absorption most for light polarised perpendicular to its layers. In our tests on four layered semiconductors, that index less the one within the layers was 0.2 to 0.6 too high, so a large birefringence may be half the real one, and a small one many times too small or of the wrong sign. With Np, spin–orbit coupling could lower the edge by anything from almost nothing to about 1.2 eV, and no value from this spectrum is corrected for that. If p, d or f levels of Np, Te and I form a band edge, spin–orbit coupling mixes them, which can brighten a weak or forbidden transition, though not one that parity forbids, and can shrink the spread between polarisations. r²SCAN+rVV10 misplaces the f levels of Np, so the transitions from or to them are unreliable.", "The order of its spins splits polarisations that the given structure makes alike, so the spread of the onsets is unsure, and the birefringence may owe something to that order.", "The remaining notes are on the crystal's structure and ground state.", "Its opposed Np moments are equal, as in an antiferromagnet, and it counts as ferrimagnetic only because the cell that was calculated lacks the symmetry that relates their sites in the structure that is given.", "In its magnetic order, a distortion shifts atoms by up to 0.02 Å, which is averaged out in the structure that is given.", "Its orders lie further apart than couplings of spins could put them, mostly by their fillings of the 5f orbitals, so the order is in doubt."]}, "run_times": {"this_property": ["HSE06 single point with band energies, 2 runs (12 atoms, 18 k-points, bands at 9 k-points, spin-polarised): 18 to 36 min each on 16 vCPUs (Intel Xeon).", "PBEsol+U single point, with its SCF unconverged (12 atoms, 8 k-points, spin-polarised): 4.4 min on 4 vCPUs (Intel Xeon).", "PBEsol+U single point, 2 runs (12 atoms, 8 k-points, spin-polarised): 56 s to 16 min each on 4 vCPUs (Intel Xeon).", "PBEsol+U search for the lowest filling of the orbitals (12 atoms, 8 k-points, spin-polarised, light settings): 21 min on 4 vCPUs (Intel Xeon).", "r²SCAN+rVV10 single point with independent-particle optics, 2 runs (12 atoms, 72 k-points, spin-polarised): 16 min (1 k-point for the optics, 70 empty bands) and 54 min (130 empty bands, k·p interpolation between the k-points) on 16 vCPUs (Intel Xeon).", "Together these used 36 vCPU-hours."]}}